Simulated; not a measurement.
{"formula": "Sb2Se", "space_group": "Cmm2", "property": "plasma frequency and Fermi velocity", "method": {"name": "r²SCAN+rVV10", "program": "The DFT code and BoltzTraP2 26.3.1", "known_error": "In our tests on 28 metals, its plasma frequencies missed the measured ones by 13% in the median and were mostly too high, most of all in the magnets Fe and FeSn, at 1.7 and 2.6 times the measured."}, "notes": ["BoltzTraP2 interpolated the bands from 228 irreducible k-points. The sums over the Fermi surface are at 300 K, without spin–orbit coupling. The plasma frequency is Drude's, unscreened. All electrons are taken to have one mean free path λ, which isn't calculated. Correlations that make electrons heavier are left out."], "caution": "The crystal's structure or ground state is in some doubt; see the notes after the results.", "values": {"plasma_frequency_eV": 5.54, "rms_fermi_velocity_1e5_m_per_s": 9.75, "resistivity_times_mean_free_path_1e-16_ohm_m2": 17.0, "lowest_plasma_frequency_eV": 3.58, "highest_plasma_frequency_eV": 6.61, "resistivity_times_mean_free_path_along_best_axis_1e-16_ohm_m2": 12.9, "resistivity_times_mean_free_path_along_worst_axis_1e-16_ohm_m2": 29.9}, "structure": {"cell": {"a": 4.166, "b": 13.594, "c": 5.977}, "sites": [["Sb", "2a", 0, 0, 0], ["Sb", "2a", 0, 0, 0.4943], ["Sb", "4e", 0, 0.3357, 0.536], ["Se", "4e", 0, 0.354, 0.9873]], "relaxed_in": "r²SCAN+rVV10", "starting_structure": "a calculated one from the Alexandria database"}, "ground_state": {"method": "r²SCAN+rVV10", "program": "dft", "energy_above_hull_meV_per_atom": 88, "magnetic_order": "none"}, "notes_on_the_results": {"notes": ["The plasma frequency is 6.61 eV along b, 5.95 along a and 3.58 along c, with a root mean square of 5.54. On their own k-mesh, these sums have 0.35 states per eV and atom at the Fermi level.", "The resistivity times λ is 12.9 × 10⁻¹⁶ Ω m² along b, 15.4 along a and 29.9 along c, with a harmonic mean of 17.0.", "The remaining notes are on the crystal's structure and ground state.", "Another structure of this formula, one built by analogy with a form of Sb₂Te, in space group P-3m1, whose strongest bonds, judged by their lengths, form layers, lies 66 meV per atom below the crystal."]}, "run_times": {"this_property": ["r²SCAN+rVV10 single point with band energies, 3 runs (6 atoms, 320 k-points): from 8 s (bands at 99 k-points) to 15 s (bands at 320 k-points) on 16 vCPUs (AMD EPYC), summing to 34 s.", "BoltzTraP2, band interpolation and Boltzmann transport, 2 runs (6 atoms): 14 s (5 bands, 99 irreducible k-points) and 14 s (6 bands, 228 irreducible k-points) on 4 vCPUs (AMD EPYC).", "Together these used 11 vCPU-minutes."]}}